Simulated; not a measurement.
{"formula": "BaSbF7", "space_group": "P2_1/c", "property": "effective masses", "method": {"name": "r²SCAN without spin–orbit coupling or phonons, as the bare bands' conductivity masses, averaged over each edge's carriers at 300 K", "program": "The DFT code and BoltzTraP2 26.3.1", "known_error": "We have no test on bands as narrow as its holes', whose masses depend strongly on the functional, and whose real carriers often hop as small polarons, while in our tests the electrons' masses of 12 semiconductors were 8% off HSE06's."}, "notes": ["A carrier's mass is the harmonic mean over directions.", "The distance to the next band is the least at one k-point, among the states within 0.1 eV of the edge.", "A density-of-states mass gives the effective density of states at 300 K, and can lie under the conductivity mass where a band isn't parabolic.", "Values are capped at 50 mₑ. A heavier mass is only rough, and the interpolation's noise can make it far too light.", "The remaining notes are on the crystal's structure and ground state.", "The gap of a halide in r²SCAN is typically 25 to 35% too narrow, by our tests."], "caution": "Some of these results are doubtful; see the notes after them.", "values": {"electron_mass_mₑ": 0.91, "electron_masses_by_direction_mₑ": {"at 18° from c": 0.89, "along b": 0.92, "at 18° from the normal to the bc plane": 0.94}, "electron_density_of_states_mass_mₑ": 0.89, "effective_density_of_conduction_states_at_300_K_per_cm3": 2.1e+19, "conduction_bottom_at": "Γ", "distance_to_the_next_conduction_band_eV": 0.53, "hole_mass_mₑ": "over 50", "hole_masses_by_direction_mₑ": {"at 12° from [101]": "over 50", "along b": "over 50", "at 21° from [10−1]": "over 50"}, "hole_density_of_states_mass_mₑ": 28, "effective_density_of_valence_states_at_300_K_per_cm3": 3.7e+21, "valence_top_at": "Γ", "distance_to_the_next_valence_band_eV": 0.0}, "structure": {"cell": {"a": 5.561, "b": 9.806, "c": 10.189, "beta": 91.53}, "sites": [["Ba", "4e", 0.1882, 0.1749, 0.0098], ["Sb", "4e", 0.3307, 0.6089, 0.1838], ["F", "4e", 0.0416, 0.6909, 0.2398], ["F", "4e", 0.1161, 0.5444, 0.6128], ["F", "4e", 0.1666, 0.0508, 0.6312], ["F", "4e", 0.2712, 0.6956, 0.0187], ["F", "4e", 0.3884, 0.5406, 0.3571], ["F", "4e", 0.378, 0.0427, 0.3804], ["F", "4e", 0.516, 0.7367, 0.7395]], "relaxed_in": "r²SCAN", "starting_structure": "a calculated one from the Materials Project"}, "ground_state": {"method": "r²SCAN", "program": "dft", "energy_above_hull_meV_per_atom": 67, "magnetic_order": "none"}, "notes_on_the_results": {"notes": ["Holes, whose edge lies at Γ: 160 mₑ at 12° from [101], 290 along b and 1100 at 21° from [10−1], with a harmonic mean of 280. Their density-of-states mass, with all bands and valleys, is 28.1 mₑ. At the edge's own wavevector, the next band lies 0.03 eV lower. Among the states within 0.1 eV of the edge, that vertical distance falls to zero.", "A check of the slopes at some points suggests that the interpolation makes the holes about 11% too heavy.", "The remaining notes are on the crystal's structure and ground state.", "The crystal lies 67 meV per atom above another structure of this formula, one built by analogy with a form of PbSbF₇, in space group P-1."]}, "run_times": {"this_property": ["r²SCAN single point with band energies, 5 runs (36 atoms, 16 k-points): from 19 s (bands at 32 k-points) to 2.5 min (bands at 320 k-points) on 16 vCPUs (Intel Xeon), summing to 7.6 min.", "BoltzTraP2, band interpolation and Boltzmann transport (36 atoms, 10 bands, 347 irreducible k-points): 6 s on 4 vCPUs (AMD EPYC).", "Together these used 2.0 vCPU-hours."]}}